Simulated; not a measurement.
{"formula": "ZnSnP2", "space_group": "I-42d", "property": "Bader charges", "method": {"name": "r²SCAN, with Bader's analysis of the density", "program": "our DFT code", "known_error": "In our tests on over 100 crystals, our DFT code's and VASP's mean charges of an element differed by 0.01 e in the median, and by about 0.3 e at most, in perchlorates, where our DFT code's match a calculation with all the electrons."}, "notes": ["A Bader charge is not an oxidation state: in a salt it's usually smaller, and in an alloy it also counts how the atoms share the space.", "Our own script averages the atoms' charges, and gives any maximum of the density on a bond between two like atoms of a non-metal or metalloid to those atoms.", "The values leave out spin–orbit coupling.", "The remaining notes are on the crystal's structure and ground state.", "The gap in r²SCAN is typically 20 to 30% too narrow, by our tests."], "structure": {"cell": {"a": 5.651, "c": 11.324}, "sites": [["Zn", "4a", 0, 0, 0], ["Sn", "4b", 0, 0, 0.5], ["P", "8d", 0.2283, 0.25, 0.125]], "relaxed_in": "r²SCAN", "starting_structure": "a calculated one from the Materials Project"}, "values": {"mean_charges_e": {"Zn": 0.67, "Sn": 1.04, "P": -0.85}, "mean_basin_volumes_Å3": {"Zn": 14.8, "Sn": 21.9, "P": 26.9}}, "ground_state": {"method": "r²SCAN", "program": "our DFT code", "energy_above_hull_meV_per_atom": 0, "magnetic_order": "none"}, "run_times": {"this_property": ["Our DFT code, r²SCAN single point with Bader charges (8 atoms, 200 k-points): 29 s on 4 vCPUs (Intel Xeon)."]}}